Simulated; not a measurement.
{"formula": "Ca3Pt3Ga", "space_group": "Cmcm", "property": "relaxed structure and formation energy", "method": {"name": "r²SCAN", "program": "our DFT code", "known_error": "On alloys and other crystals with few anions or none in our tests, it missed measured formation enthalpies by 0.05 eV per atom and volumes by 1.5% on average. Its competing phases and elements may have used any of our builds. Put on one zero, their energies agreed within 0.13 meV per atom in nine of ten, but about one magnetic run in fifty ended in another state."}, "notes": ["A learned potential took the relaxation's first steps, and DFT finished it. No distortion of lower symmetry was looked for, except any that an order of spins or orbitals brings, so the crystal may be unstable against one.", "The values with spin–orbit coupling rest on a further run, with no atom moved. All the others leave it out. In our tests on six compounds, our DFT code and VASP differed by 0.01 eV per atom on average in the coupling's effect on the formation energy.", "The hull is built from a list of measured and predicted phases of these elements, in the same method. Most of those were relaxed by a learned potential and then loosely by DFT, which in a few left the potential's cell as it was.", "In our tests the cohesive energies of 22 transition metals missed by 0.4 eV per atom on average, and a compound carries its elements' errors in proportion.", "The states at the Fermi level are averaged over about 0.1 eV.", "A label such as Ca1 counts that element's sites, in the structure's order.", "The formation energy is relative to fcc Ca, fcc Pt and α-Ga.", "Our list of phases has no other structure of this formula, so none was compared."], "values": {"formation_energy_eV_per_atom": -0.996, "energy_above_hull_meV_per_atom": 33, "cohesive_energy_eV_per_atom": 4.73, "band_gap_eV": 0.0, "states_at_fermi_level_per_eV_per_atom": 0.39, "unenhanced_sommerfeld_coefficient_mJ_per_K2_per_mol_of_atoms": 0.93, "density_g_per_cm3": 8.4, "volume_Å3_per_atom": 21.88, "magnetic_order": "none", "formation_energy_with_spin_orbit_eV_per_atom": -0.967, "band_gap_with_spin_orbit_eV": 0.0, "states_at_fermi_level_with_spin_orbit_per_eV_per_atom": 0.39, "dimensions_of_bonding": 3, "is_polar": false, "nearest_neighbours_Å": {"Pt–Ga": 2.54, "Pt–Pt": 2.67, "Ca–Pt": 2.99}, "neighbours": {"Ca1": "7 Pt (2 at 2.99, 1 at 3.12 and 4 at 3.19 Å), 2 Ga at 3.49 Å and 6 Ca (2 at 3.59 and 4 at 3.69 Å)", "Ca2": "6 Pt at 3.01 to 3.07 Å, 3 Ga (1 at 3.37 and 2 at 3.40 Å) and 5 Ca (1 at 3.59, 2 at 3.69 and 2 at 3.71 Å)", "Pt1": "2 Pt at 2.67 Å (118° apart) and 7 Ca (2 at 2.99, 4 at 3.01 and 1 at 3.12 Å)", "Pt2": "2 Ga at 2.54 Å, 2 Pt at 2.67 and 2.89 Å and 6 Ca at 3.02 to 3.19 Å", "Ga": "4 Pt at 2.54 Å and 8 Ca (2 at 3.37, 4 at 3.40 and 2 at 3.49 Å) [icosahedron]"}, "lowest_mixture_of_other_formulas": [{"formula": "Ca2Pt2Ga", "space_group": "C2/c", "share_of_atoms": 0.714, "formation_energy_eV_per_atom": -1.052, "structure_is_from": "the Materials Project"}, {"formula": "CaPt", "space_group": "P6_3/mmc", "share_of_atoms": 0.286, "formation_energy_eV_per_atom": -0.971, "structure_is_by_analogy": true}], "energy_above_that_mixture_meV_per_atom": 33}, "structure": {"cell": {"a": 4.176, "b": 10.521, "c": 13.945}, "sites": [["Ca", "4c", 0, 0.005, 0.25], ["Ca", "8f", 0, 0.2875, 0.1061], ["Pt", "4c", 0, 0.7085, 0.25], ["Pt", "8f", 0, 0.4222, 0.5855], ["Ga", "4a", 0, 0, 0]], "relaxed_in": "r²SCAN", "before_relaxation": {"source": "a calculated one from the Alexandria database", "space_group": "Cmcm", "cell": {"a": 4.168, "b": 10.639, "c": 14.126}, "sites": [["Ca", "4c", 0, 0.0063, 0.25], ["Ca", "8f", 0, 0.2889, 0.1064], ["Pt", "4c", 0, 0.7107, 0.25], ["Pt", "8f", 0, 0.4214, 0.5862], ["Ga", "4a", 0, 0, 0]]}}, "notes_on_the_results": {"notes": ["The relaxed crystal is itself among the listed phases, one from Alexandria.", "No lower state came from starting with parallel spins."]}, "run_times": {"relaxation_and_ground_state": ["The learned potential PET-MAD, first guess at the structure, which DFT may not use (14 atoms): 10 s on 4 vCPUs (AMD EPYC).", "Our DFT code, r²SCAN single point, 2 runs (14 atoms): 18 s (120 k-points, light settings) and 23 s (40 k-points, spin-polarised) on 4 vCPUs (AMD EPYC).", "Our DFT code, r²SCAN single point, 3 runs (14 atoms): from 11 s (288 k-points) to 14 s (120 k-points, spin-polarised, light settings) on 16 vCPUs (AMD EPYC), summing to 37 s.", "Our DFT code, r²SCAN relaxation, 2 runs (14 atoms): 16 s (180 k-points, 5 steps) and 20 s (288 k-points, 4 steps) on 16 vCPUs (AMD EPYC).", "Our DFT code, r²SCAN single point with band energies (14 atoms, 160 k-points, bands at 147 k-points): 29 s on 16 vCPUs (Intel Xeon).", "Our DFT code, r²SCAN single point with density of states (14 atoms, 96 k-points, 768-point k-mesh for the density of states): 23 s on 16 vCPUs (AMD EPYC).", "Our DFT code, r²SCAN+SOC single point with density of states (14 atoms, 96 k-points, 768-point k-mesh for the density of states): 59 s on 16 vCPUs (AMD EPYC).", "Together these used 52 vCPU-minutes."]}}